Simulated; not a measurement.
{"formula": "PbBiO(PO4)", "space_group": "P-1", "property": "electric field gradients and quadrupole couplings", "method": {"name": "r²SCAN", "program": "dft", "known_error": "In our tests on 74 crystals, 83 quadrupole couplings of various elements lay typically 10% from the measured ones, and within 25% four times in five, though small ones can be far off."}, "notes": ["The gradients are for atoms at rest. Vzz is the tensor's principal value of largest size. A coupling is the size of eQVzz/h, for the isotope's tabulated quadrupole moment Q (Stone, IAEA, INDC(NDS)-0833, 2021, and for Bi arXiv:2503.19488). A site's number counts its element's sites in the structure's order. The gradients are calculated with harder PAW data than usual, which can change the gradients at elements other than Bi by about a tenth.", "Spin–orbit coupling is left out, which can move the gradients at and beside Pb and Bi. In our tests it moved some heavy elements' by next to nothing, and Bi's in Bi₂Se₃ by over half.", "The remaining notes are on the crystal's structure and ground state.", "With spin–orbit coupling a gap in r²SCAN is usually too narrow, so it needn't be nearer the real one than the gap without."], "values": {"sites": {"Pb": {"Vzz_1e21_V_per_m2": -12.2, "asymmetry": 0.77}, "Bi": {"Vzz_1e21_V_per_m2": -76.6, "asymmetry": 0.37, "Vzz_axis": "towards a neighbouring O", "isotope": "209Bi", "quadrupole_coupling_size_MHz": 782, "highest_NQR_line_MHz": 129}, "P": {"Vzz_1e21_V_per_m2": -0.71, "asymmetry": 0.59}, "O1": {"Vzz_1e21_V_per_m2": 7.47, "asymmetry": 0.14, "isotope": "17O", "quadrupole_coupling_size_MHz": 4.62, "highest_NQR_line_MHz": 1.38}, "O2": {"Vzz_1e21_V_per_m2": 7.79, "asymmetry": 0.49, "isotope": "17O", "quadrupole_coupling_size_MHz": 4.82, "highest_NQR_line_MHz": 1.39}, "O3": {"Vzz_1e21_V_per_m2": 5.72, "asymmetry": 0.6, "isotope": "17O", "quadrupole_coupling_size_MHz": 3.54, "highest_NQR_line_MHz": 1.0}, "O4": {"Vzz_1e21_V_per_m2": 9.4, "asymmetry": 0.25, "isotope": "17O", "quadrupole_coupling_size_MHz": 5.82, "highest_NQR_line_MHz": 1.72}, "O5": {"Vzz_1e21_V_per_m2": 8.58, "asymmetry": 0.15, "isotope": "17O", "quadrupole_coupling_size_MHz": 5.31, "highest_NQR_line_MHz": 1.59}}}, "structure": {"cell": {"a": 5.894, "b": 6.939, "c": 6.992, "alpha": 106.97, "beta": 108.67, "gamma": 102.01}, "sites": [["Pb", "2i", 0.1634, 0.1181, 0.3257], ["Bi", "2i", 0.3863, 0.7293, 0.9464], ["P", "2i", 0.186, 0.6581, 0.3615], ["O", "2i", 0.0211, 0.2384, 0.6394], ["O", "2i", 0.0619, 0.42, 0.2024], ["O", "2i", 0.2604, 0.9941, 0.9619], ["O", "2i", 0.3414, 0.6695, 0.5912], ["O", "2i", 0.3737, 0.781, 0.2907]], "relaxed_in": "r²SCAN", "starting_structure": "a calculated one from the Materials Project"}, "ground_state": {"method": "r²SCAN", "program": "dft", "energy_above_hull_meV_per_atom": 0, "magnetic_order": "none"}, "notes_on_the_results": {"notes": ["By Löwdin's projections, Bi's p orbital along the axis of Vzz holds 0.68 electrons, and the two across it 0.48 each on average. These counts move charge from anions to cations, so they compare only between sites with like neighbours, and to about 0.03 electron. In our tests an imbalance of under 0.2 electron followed the gradient poorly.", "The remaining notes are on the crystal's structure and ground state.", "Without spin–orbit coupling, a wide gap in r²SCAN of an oxide of Bi is typically within about 10% of the measured edge of absorption."]}, "run_times": {"this_property": ["r²SCAN single point with electric field gradients (16 atoms, 180 k-points, 800 eV cutoff): 25 s on 16 vCPUs (AMD EPYC).", "r²SCAN single point (16 atoms, 180 k-points): 17 s on 16 vCPUs (AMD EPYC).", "Together these used 11 vCPU-minutes."]}}